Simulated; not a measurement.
{"film": "Ru", "face": "Ru(10-11)", "precursor": "Ru(chd)(CO)3", "co_reactants": ["NH3"], "abbreviations": {"chd": "1,3-cyclohexadiene, C6H8", "C6H6": "benzene, C6H6"}, "about": "A calculated cycle of thermal atomic layer deposition (ALD), in growth on one face of the film itself, so it says nothing of nucleation on another material. Its values are calculated, and use a measurement only where they say so. The precursor and the process may never have been tried, and volatility wasn't calculated. * marks an adsorbed species, (g) a gas and (s) a solid. Formulas show which atoms are joined, and no multiple bonds.", "caveat": "In rev-vdW-DF2's tests of this slab with Cl, CO and an adatom, a finer k-mesh than the energies' moved an energy of adsorption by up to 0.02 eV (1.0%), a wider cell (where the site was the same) by 0.008 eV (0.4%), and more held layers by 0.09 eV (4.8%), where the percentages are of those energies' mean size.", "series": ["Thermal ALD on Ru(10-11) with NH3, in which the metal's precursor changes", "Thermal ALD on Ru(10-11) from Ru(chd)(CO)3, in which the co-reactant changes", "Thermal ALD from Ru(chd)(CO)3 and NH3, in which the film or its face changes"], "conditions": "Ru(chd)(CO)3 at 10 Pa for 2 s, then NH3 at 100 Pa for 10 s, each followed by 5 s in vacuum.", "method": {"slab": "The slab was cut from the crystal at rev-vdW-DF2's lattice (a = 2.711, c = 4.276 Å), and is 6.5 Å thick, with its lowest 50% of atoms held. In rev-vdW-DF2 its surface energy is 10% above that of the lowest face that was tried, (0001).", "dft": "Plane-wave PAW DFT in our DFT code. Each adsorbed fragment and each step was calculated alone on a slab about 11 to 14 Å wide. Learned potentials proposed poses and paths, and rev-vdW-DF2 gave the structures and the adsorbates' harmonic vibrations. r²SCAN+rVV10, optB88-vdW and RPBE are single points on those. optB88-vdW is close kin to rev-vdW-DF2, so their agreement shows little. RPBE has no dispersion, and can leave a molecule unbound on those structures, which acts as a false barrier to its landing, so its kinetics means little for bulky precursors.", "network": "The steps were listed by rule: the loss of each ligand, the scissions of small fragments, chosen transfers of H and of ligands, and the ways to volatile products. A step outside that list may be faster. A metal complex or silane that any of our cycles doses is taken only in the pose in which it lands, even where a step makes it on the face. Some have a form that is lower by 0.2 to about 2 eV, so such a step can be far too slow. A larger ligand breaks down only by the one or two routes that a rough search with the learned potential PET-MAD found easiest, and takes H in one order. That choice matters: for one Ru precursor, adding other cycles' carbon fragments cut the growth 7 to 600 times, and the precursor's own deposition thousands of times.", "rates": "Harmonic transition-state theory, on the adsorbates' own modes less a saddle's lowest, with those under 50 cm⁻¹ raised to that, and ideal gases with their full entropy. There's no tunnelling, and equivalent paths count once. Diffusion and a molecule's landing in its adsorbed state are assumed to have no barrier. An atom joins or leaves a solid, with no barrier, as a bare adatom. On a flat face a lone one usually lies well above the solid, so the last ligand may leave more easily at a real step or island. A metal atom can also do so with one of the face's O, as at a kink, and in a further run with one halogen. Either can give etching, which may or may not be real. Where DFT's layers of a compound film's own elements, or of Al or Zn, gather into islands, atoms also pass straight between those and the solids, which can speed etching as well as growth, though a step's values are a lone adatom's. Other atoms first have to leave theirs.", "simulation": "Our own mean-field rate equations, with 15 sites a nm² and nothing fitted to measurements, ran from the clean face for up to 100 cycles. Residues can go on building up for thousands, so even a growth that isn't marked as still changing may later fall, or stop. By-products never return, one with a metal, Si or B but no C or H leaves no faster than its vapour pressure in that functional allows (where it isn't also a reactant, and the calculated solids and 100 Pa of O2 can make it up; RPBE's is often many powers of ten above the others', and can give false etching), and the face keeps its structure. In a cycle, residues stay on top and block the face, and a solid that their chemical potentials favour is only noted. The precursor was also run by itself, on the steps that all its cycles on this face share, and once more with its metal's carbides, nitrides, oxides and phosphides free to grow and one atomic layer of the film within reach. Any carbon of its own can also become graphite, with no barrier, in a third such run, and in no other. In those three its own O, and its N except on a nitride, are crowded as its other fragments are. No other solid has a surface of its own, so the model can miss the growth of an oxide that ends a real window. The cycles ended sooner only where they repeated exactly, or were very slow to integrate. Any others are marked as still changing if their deposit varied by over 5% plus 0.005 atoms a nm² in the last 30, unless they swing. A swing's mean can depend on the time steps. Bare foreign adatoms that are under 1e-20 a site name no solid, unless the face also holds islands of them, or bare carbon chains.", "crowding": "A fragment's binding weakens as in DFT's layers of it, or of one with the same two or more atoms other than H, and steeply beyond the densest, which a small cell can make too sharp for a large ligand. Any other, and NH3, is raised by the layer's spreading pressure times its van der Waals footprint, and if it's volatile by at most its binding. Any attraction in DFT's layers is left out, unless single atoms gather into islands. A gas with a calculated vapour pressure counts as volatile above 1e-4 Pa, a sharp switch that can itself start or stop the growth. Only this cycle's own layers lend their curves, so another cycle on this face may crowd the same fragment differently. A molecule that may lie on top of the layer takes almost no room, so one that evaporates slowly can pile up past a layer. A metal complex's saddle is raised as its reactants are, and any other by the mean of its two sides. There are no hydrogen bonds between unlike species, so NH3 and H2O are hindered too much. In 5678 of our rev-vdW-DF2 calculations of a fragment or a saddle in a layer of another, made after this rule was chosen, the mean rise was 0.52 eV, and 0.80 eV by this rule, whose mean error was 0.50 eV (77% of the rises' mean size). 40% of those layers were of O, CO, Cl or F, and 75% on pure metals. A full layer can jam, since a step's products need their whole size in it, which can give a false lack of growth. Growth can be very sensitive to those sizes: making one residue 7% smaller cut one cycle's a hundredfold, and giving fragments that differ only in H their own sizes, in place of one, moved some onsets by over 200 K, in several functionals alike. The model also assumes that H crowds only H, that bare metal atoms crowd only each other, that a co-reactant's own O, N, halogen, Si, B, Al or Zn species crowd only each other (but for O beside a halide or oxide precursor), and that all the rest crowd each other. In DFT's layers those groups do crowd each other. The assumption stands in for a real layer's defects and for reactions on top of it, so the groups' amounts can add up to more than a real face holds. One further run has a single group. Where a layer was calculated in two cells, and its lone fragment binds more strongly in the wider one than in the narrower, that gain is left out, as is any smaller repulsion."}, "checks_against_measurements": ["This model missed our pass mark against published processes (70% of each outcome right, and temperatures within 50 K, better than guessing their median and 75% in order). So did an earlier version, whose cases guided its changes. It ran at its own doses, on flat faces, and is fitted to no case, but wasn't built blind to any. Growth counted, self-limited or not, at any temperature that the paper tried, unless one foreign solid stayed favoured. The figures are rev-vdW-DF2's. Its new cases are too few for a pass. Of 6 processes that grew the metal, it grew it in 3, but all of those are just old cases with one more dose. In 6 that grew an oxide or a nitride, it grew no metal, but nothing else either. For 7 precursors, its temperatures of decomposition were a mean 219 K from the published ones (42% of the absolute temperature; +162 K with its sign), or 120 K (23%; +40 K) if their carbon can become graphite, against 85 K for guessing their median. Many of the published ones are only upper bounds, and one is disputed. On the old cases, which are no test of the changes, it grew the metal in 19 of the 24 that did (RPBE in 4, and rev-vdW-DF2 in 2 if every adsorbate crowds every other), and wrongly in 3 of the 11 that didn't. It was off by 78 K (16%; +58 K) in 18 lowest reported temperatures of growth, against 47 K for guessing, and by 267 K (50%; +255 K) in 8 of decomposition, or 126 K (24%; +37 K) with graphite, against 86 K. Temperatures outside 50 to 650 °C count as those ends, and without graphite 9 of the 15 precursors didn't decompose below 650 °C. Most of the processes that grew the metal burn the ligands of Ru, Rh or Ir, and none confirms the model's growth from a chloride, or of a silicide or an aluminide.", "The model also missed our pass mark on published processes for Co, Cu, Ni, Pt, W and four nitrides, with no silicide or aluminide among them. They were listed beforehand, but the model was then changed after runs on closely related cycles, and a few weren't calculated. In rev-vdW-DF2 it grew the metal in 13 of 15 that did (7 if every adsorbate crowds every other, and 4 in RPBE), though two of those were only a Cu precursor's own decomposition. The count stayed at 13 until more of nitrogen's steps were added, which made it 14, but that came after these results had been seen, so the gain is no test. It grew the metal in just 2 of 12 more that had been set aside as poorer tests. It grew a conducting nitride in 2 of 10 that did, and only from 450 °C. Of 28 that gave an oxide, another nitride or nothing, it wrongly grew the conductor in 11 (4 with that crowding), and nothing in 14. With O₂ or O₃ as the only co-reactant, all 12 processes of Co, Cu, Ni and W really gave oxides, but it gave the metal in 7. It was off by a mean 122 K (23% of the absolute temperature; +89 K with its sign) in 11 lowest reported temperatures of growth, most of all on the nitrides, against 79 K for guessing their median. In 11 temperatures of decomposition, many only bounds and none on Cu or Ni, it was off by 264 K (51%; +264 K), or 135 K (26%; +84 K) with graphite, against 66 K. Those figures count as 650 °C the 2 that didn't grow below that, and the 7 that didn't decompose (1 with graphite).", "Against the tabulated enthalpies of 26 whole reactions of 12 precursors (halides, carbonyls and RuO₄), for each molecule of precursor, the mean absolute error was 1.57 eV (47% of the mean size) in rev-vdW-DF2, 1.59 (47%) in r²SCAN+rVV10, 1.94 (57%) in optB88-vdW and 1.76 (52%) in RPBE. Every one was too far uphill in every method, so the methods' spread doesn't show this error. VASP repeated three of them in all but RPBE, and was a further 0.05 to 0.36 eV uphill (2% to 13% of the error). In rev-vdW-DF2, 93 differences between them of over 0.3 eV (5.1 on average) were 15% off, and 95% had the right sign. So rev-vdW-DF2 missed our pass mark (0.5 eV and 15%). For 3 that burn two precursors' ligands, the mean absolute error was 5.53 eV (8.9% of the mean size) in rev-vdW-DF2, 4.46 (7.1%) in r²SCAN+rVV10, 5.67 (9.1%) in optB88-vdW and 4.88 (7.8%) in RPBE. So rev-vdW-DF2 missed our pass mark (the same).", "Against 15 barriers of small molecules on Ru, Rh, Ir and NiAl, derived from measurements (three are those of functionals that match molecular beams, one of them RPBE), the mean absolute error was 0.41 eV (46% of the mean size) in rev-vdW-DF2, 0.50 (55%) in r²SCAN+rVV10, 0.35 (39%) in optB88-vdW and 0.16 (18%) in RPBE. On average rev-vdW-DF2 put the 7 from the gas 0.56 eV (77%) too low, the 5 splittings on the surface 0.29 eV (31%) too low and the 3 recombinations 0.28 eV (22%) too high. In rev-vdW-DF2, 29 differences between them of over 0.2 eV (0.87 on average) were 58% off, and 86% had the right sign. So rev-vdW-DF2 missed our pass mark (0.2 eV and 25%, with differences under 50% off and 85% right in sign). RPBE met it. Trends between faces are barely tested. No measured case had a halogen, a precursor or a large ligand, or was on Mo or a silicide.", "Against 9 binding energies of H, O and small molecules on Ru, Rh and Ir, derived from measurements, the mean absolute error was 0.33 eV (29% of the mean size) in rev-vdW-DF2, 0.49 (43%) in r²SCAN+rVV10, 0.33 (29%) in optB88-vdW and 0.29 (25%) in RPBE. In rev-vdW-DF2, all of them were too strong. RPBE's error is mostly that of NH₃ and two alkanes, which it binds too weakly or not at all. In rev-vdW-DF2, 7 differences between them of over 0.2 eV (0.61 on average) were 25% off, and 100% had the right sign. So rev-vdW-DF2 missed our pass mark (0.2 eV and 25%, with differences under 50% off and 85% right in sign). Trends between faces are barely tested. No measured case had a halogen, a precursor or a large ligand, or was on Mo or a compound."], "this_network": {"fragments": 86, "steps": {"with a saddle": 120, "with no saddle on their lowest proposed path": 3, "with an estimated top": 2}, "layers": 17}, "how_steps_are_given": "Each functional's list is the reaction energy and the barrier (electronic, in eV), and log10 of the rate constant per second at 200, 300 and 400 °C. All are for the bare face, and count from reactants that lie apart, so crowding changes them. A rate is the constant times each reactant's coverage, and a landing's is for one site at its dose's pressure. The bonds and the prefactor are rev-vdW-DF2's, and the prefactor goes with the electronic barrier at 300 °C. The lists of fastest steps rank only scissions, chosen transfers and desorption, and not additions or most other reverse steps, which may be faster.", "cycle": {"simulation": "rev-vdW-DF2's at 75 °C", "outcome": "unlimited growth, with solid C favoured", "its last cycle's balance for each Ru atom, to two figures, without traces but with side reactions, which an endless supply of gas can make huge": "Ru(chd)(CO)3(g) → Ru(s) + C6H6(g) + 3 CO(g) + H2(g)", "doubt": "For its gases to leave at 75 °C, the model's crowding has to weaken their binding: C6H6's by at least 1.4 eV. On a real face they may stay, or react in another way.", "route": "One closed route along that cycle's net flows, for one unit of Ru. Others run beside it, so its net reaction needn't be the balance. On balance this route takes up no NH3.", "net": {"reaction": "Ru(chd)(CO)3(g) → Ru(s) + C6H6(g) + 3 CO(g) + H2(g)", "electronic energy, and free energy at 200, 300 and 400 °C with each gas at 1 bar, in eV": {"rev-vdW-DF2": [2.6, -0.44, -0.99, -1.54], "r²SCAN+rVV10": [2.89, -0.15, -0.7, -1.25], "optB88-vdW": [2.48, -1.12, -1.66], "RPBE": [2.16, -0.88, -1.43, -1.98]}, "by_other_methods": {"about": "Enthalpy at 298 K, partly from measurement. The gases and the solid's free atoms are in each method, in Gaussians, with rev-vdW-DF2's vibrations. It has no spin–orbit coupling, whose lowering of a heavy atom would put deposition further downhill. No rate or simulation uses it. Against the tabulated enthalpies of 12 reductions of gaseous halides and oxides by H₂, the mean absolute error was 0.46 eV (20% of the mean size) in ωB97M-V, 0.55 (23%) in ωB97M(2) and 0.35 (15%) in CCSD(T). So ωB97M-V missed our pass mark (0.5 eV and 15%). On the 26 reactions by which the slabs' methods were checked, the mean absolute error was 0.72 eV (21% of the mean size) in ωB97M-V, 0.85 (25%) in ωB97M(2) and 0.32 (9.4%) in CCSD(T). On the 3 that burn ligands, the mean absolute error was 1.68 eV (2.7% of the mean size) in ωB97M-V, 1.68 (2.7%) in ωB97M(2) and 0.32 (2.1%) in CCSD(T) (on the 1 that gave a value). No scored case had Rh or Ir.", "enthalpy_at_25_°C_eV": {"CCSD(T)": 1.58, "ωB97M-V": 1.03, "ωB97M(2)": 2.01}}}, "doses": [{"dose": "Ru(chd)(CO)3", "sum": "Ru(chd)(CO)3(g) → Ru(s) + C6H6(g) + 3 CO(g) + H2(g)", "steps": [{"step": "Ru(chd)(CO)3(g) → Ru(chd)(CO)3*", "rev-vdW-DF2": [-4.48, 0.0, 3.7, 3.7, 3.6], "r²SCAN+rVV10": [-5.22, 0.0, 3.7, 3.7, 3.6], "optB88-vdW": [-4.17, 0.0, 3.7, 3.7, 3.6], "RPBE": [-1.57, 0.0, 3.7, 3.7, 3.6]}, {"step": "Ru(chd)(CO)3* → Ru(cyclo[CH2CHCHCHCHCH])(CO)3* + H*", "rev-vdW-DF2": [-0.83, 0.29, 11.1, 11.4, 11.7], "r²SCAN+rVV10": [-0.91, 0.31, 10.9, 11.3, 11.5], "optB88-vdW": [-0.8, 0.37, 10.3, 10.8, 11.1], "RPBE": [-0.74, 0.41, 9.9, 10.4, 10.8], "bonds_at_the_saddle": "C–H 1.50 Å", "log10_prefactor": 14.0}, {"step": "Ru(cyclo[CH2CHCHCHCHCH])(CO)3* → Ru(CO)3* + cyclo[CH2CHCHCHCHCH]*", "rev-vdW-DF2": [-0.22, 0.52, 7.9, 8.9, 9.6], "r²SCAN+rVV10": [-0.2, 0.6, 7.0, 8.1, 8.9], "optB88-vdW": [-0.18, 0.44, 8.8, 9.6, 10.2], "RPBE": [-0.15, 0.37, 9.5, 10.2, 10.7], "bonds_at_the_saddle": "Ru–C 2.64 Å", "log10_prefactor": 13.4}, {"step": "cyclo[CH2CHCHCHCHCH]* → C6H6* + H*", "rev-vdW-DF2": [-0.8, 0.26, 10.2, 10.6, 10.9], "r²SCAN+rVV10": [-0.92, 0.22, 10.6, 10.9, 11.1], "optB88-vdW": [-0.66, 0.37, 9.1, 9.7, 10.1], "RPBE": [-0.6, 0.42, 8.5, 9.2, 9.6], "bonds_at_the_saddle": "C–H 1.16 Å", "log10_prefactor": 12.9}, {"step": "C6H6* → C6H6(g)", "rev-vdW-DF2": [2.67, 2.67, -11.5, -6.5, -3.0], "r²SCAN+rVV10": [3.08, 3.08, -15.8, -10.0, -6.0], "optB88-vdW": [2.39, 2.39, -8.5, -4.0, -0.9], "RPBE": [0.83, 0.83, 8.2, 9.7, 10.8], "log10_prefactor": 17.0}, {"step": "Ru(CO)3* → Ru(CO)2* + CO*", "rev-vdW-DF2": [-0.7, 0.04, 12.7, 12.8, 12.9], "r²SCAN+rVV10": [-0.81, 0.02, 13.0, 13.1, 13.1], "optB88-vdW": [-0.61, 0.0, 13.0, 13.1, 13.1], "RPBE": [-0.59, 0.0, 13.0, 13.1, 13.1], "bonds_at_the_saddle": "Ru–C 2.80 Å", "log10_prefactor": 13.2}, {"step": "Ru(CO)2* → Ru(CO)* + CO*", "rev-vdW-DF2": [-0.04, 0.39, 9.2, 9.9, 10.4], "r²SCAN+rVV10": [0.04, 0.43, 8.7, 9.5, 10.1], "optB88-vdW": [-0.06, 0.31, 9.9, 10.5, 11.0], "RPBE": [-0.16, 0.25, 10.6, 11.1, 11.4], "bonds_at_the_saddle": "Ru–C 3.05 Å", "log10_prefactor": 13.3}, {"step": "Ru(CO)* → Ru* + CO*", "rev-vdW-DF2": [-0.08, 0.18, 10.7, 11.1, 11.4], "r²SCAN+rVV10": [-0.01, 0.2, 10.5, 10.9, 11.2], "optB88-vdW": [-0.09, 0.08, 11.8, 12.0, 12.1], "RPBE": [-0.09, 0.04, 12.2, 12.3, 12.4], "bonds_at_the_saddle": "Ru–C 2.91 Å", "log10_prefactor": 12.7}, {"step": "CO* → CO(g)", "times": "3", "rev-vdW-DF2": [2.19, 2.19, -6.9, -2.9, -0.2], "r²SCAN+rVV10": [2.37, 2.37, -8.8, -4.5, -1.5], "optB88-vdW": [2.07, 2.07, -5.6, -1.8, 0.7], "RPBE": [1.63, 1.63, -0.9, 2.0, 4.0], "log10_prefactor": 16.3}, {"step": "2 H* → H2*, with no saddle by assumption", "note": "Many starts of H2* fell apart as they relaxed on the learned potential PET-MAD, so the simulation lets it split and rejoin with no saddle, beside any path that has one. DFT didn't test that.", "reaction_energy_eV": {"rev-vdW-DF2": 0.81, "r²SCAN+rVV10": 0.92, "optB88-vdW": 0.74, "RPBE": 0.74}}, {"step": "H2* → H2(g)", "rev-vdW-DF2": [0.53, 0.53, 9.0, 9.9, 10.5], "r²SCAN+rVV10": [0.68, 0.68, 7.4, 8.6, 9.4], "optB88-vdW": [0.47, 0.47, 9.6, 10.4, 10.9], "RPBE": [0.32, 0.32, 11.3, 11.8, 12.1], "log10_prefactor": 14.6}, {"step": "Ru* → Ru(s)", "reaction_energy_eV": {"rev-vdW-DF2": -0.82, "r²SCAN+rVV10": -0.86, "optB88-vdW": -0.75, "RPBE": -0.7}}]}]}, "competing_reactions": {"fastest_steps_of_each_reactant_and_ligand": {"Ru(chd)(CO)3*": [{"step": "Ru(chd)(CO)3* → Ru(cyclo[CH2CHCHCHCHCH])(CO)3* + H*", "values": "as above"}, {"step": "Ru(chd)(CO)3* → Ru(chd)(CO)2* + CO*", "note": "Its lowest proposed path had no saddle. Any further barrier is the height of a pose on that path over the lowest one.", "rev-vdW-DF2": [0.17, 10.9, 11.3, 11.5], "r²SCAN+rVV10": [-0.53, 0.29, 9.6, 10.2, 10.6], "optB88-vdW": [0.1, 11.6, 11.9, 12.0], "RPBE": [-0.86, 0.0, 12.8, 12.8, 12.8], "log10_prefactor": 12.8}, {"step": "Ru(chd)(CO)3* → Ru(CO)3* + chd*", "rev-vdW-DF2": [-0.37, 9.7, 10.2, 10.6], "r²SCAN+rVV10": [-0.4, 0.29, 9.6, 10.1, 10.5], "optB88-vdW": [-0.3, 0.21, 10.5, 10.9, 11.1], "RPBE": [-0.23, 0.16, 10.9, 11.2, 11.4], "bonds_at_the_saddle": "Ru–C 2.75 Å", "log10_prefactor": 12.7}, {"step": "Ru(chd)(CO)3* → Ru(chd)(CO)3(g)", "rev-vdW-DF2": [4.48, 4.48, -28.7, -20.2, -14.3], "r²SCAN+rVV10": [5.22, 5.22, -36.5, -26.7, -19.8], "optB88-vdW": [4.17, 4.17, -25.4, -17.5, -12.0], "RPBE": [1.57, 1.57, 2.3, 5.3, 7.5], "log10_prefactor": 19.2}], "NH3*": [{"step": "NH3* → NH2* + H*", "rev-vdW-DF2": [-0.46, 0.87, 4.3, 5.6, 6.5], "r²SCAN+rVV10": [-0.56, 0.86, 4.4, 5.7, 6.6], "optB88-vdW": [-0.41, 0.93, 3.6, 5.0, 6.1], "RPBE": [-0.27, 1.05, 2.3, 4.0, 5.2], "bonds_at_the_saddle": "N–H 1.40 Å", "log10_prefactor": 13.3}, {"step": "NH3* → NH3(g)", "rev-vdW-DF2": [1.22, 1.22, 3.1, 5.1, 6.5], "r²SCAN+rVV10": [1.32, 1.32, 2.0, 4.2, 5.7], "optB88-vdW": [1.22, 1.22, 3.1, 5.1, 6.5], "RPBE": [0.73, 0.73, 8.3, 9.4, 10.2], "log10_prefactor": 15.8}, {"step": "NH3* + O* → NH2* + OH*", "rev-vdW-DF2": [0.13, 0.96, 2.7, 4.3, 5.4], "r²SCAN+rVV10": [0.05, 0.97, 2.6, 4.2, 5.3], "optB88-vdW": [0.14, 0.94, 3.0, 4.5, 5.6], "RPBE": [0.33, 1.02, 2.2, 3.8, 5.0], "bonds_at_the_saddle": "N–H 1.50 Å, H–O 1.08 Å", "log10_prefactor": 12.7}], "chd*": [{"step": "chd* → cyclo[CH2CHCHCHCHCH]* + H*", "rev-vdW-DF2": [-0.67, 0.0, 13.0, 13.1, 13.1], "r²SCAN+rVV10": [-0.71, 0.03, 13.0, 13.1, 13.1], "optB88-vdW": [-0.68, 0.0, 13.0, 13.1, 13.1], "RPBE": [-0.65, 0.0, 13.0, 13.1, 13.1], "bonds_at_the_saddle": "C–H 1.39 Å", "log10_prefactor": 13.1}, {"step": "chd* → chd(g)", "rev-vdW-DF2": [2.73, 2.73, -10.9, -5.7, -2.2], "r²SCAN+rVV10": [3.18, 3.18, -15.7, -9.7, -5.5], "optB88-vdW": [2.5, 2.5, -8.4, -3.7, -0.4], "RPBE": [0.89, 0.89, 8.7, 10.4, 11.6], "log10_prefactor": 18.3}], "CO*": [{"step": "CO* → C* + O*", "rev-vdW-DF2": [-0.78, 1.51, -3.3, -0.5, 1.4], "r²SCAN+rVV10": [-0.95, 1.5, -3.2, -0.5, 1.4], "optB88-vdW": [-0.69, 1.59, -4.1, -1.3, 0.8], "RPBE": [-0.52, 1.73, -5.6, -2.5, -0.3], "bonds_at_the_saddle": "C–O 1.76 Å", "log10_prefactor": 12.7}, {"step": "CO* → CO(g)", "values": "as above"}]}, "the_precursor_alone": {"about": "One dose and purge of the precursor on the clean face at 400 °C, in rev-vdW-DF2's simulation.", "gases_given_off_less_taken_up_per_nm2": {"CO(g)": 190000, "Ru(chd)(CO)3(g)": -64000, "H2(g)": 64000, "C6H6(g)": 64000, "chd(g)": 310}, "left_on_each_nm2": {"CCHCHC*": 4.4, "C2*": 0.094}, "one_of_its_routes": "Ru(chd)(CO)3(g) → Ru(s) + C6H6(g) + 3 CO(g) + H2(g)", "steps": [{"step": "Ru(chd)(CO)3(g) → Ru(chd)(CO)3*", "values": "as above"}, {"step": "Ru(chd)(CO)3* → Ru(cyclo[CH2CHCHCHCHCH])(CO)3* + H*", "values": "as above"}, {"step": "Ru(cyclo[CH2CHCHCHCHCH])(CO)3* → Ru(CO)3* + cyclo[CH2CHCHCHCHCH]*", "values": "as above"}, {"step": "cyclo[CH2CHCHCHCHCH]* → C6H6* + H*", "values": "as above"}, {"step": "C6H6* → C6H6(g)", "values": "as above"}, {"step": "Ru(CO)3* → Ru(CO)2* + CO*", "values": "as above"}, {"step": "Ru(CO)2* → Ru(CO)* + CO*", "values": "as above"}, {"step": "Ru(CO)* → Ru* + CO*", "values": "as above"}, {"step": "CO* → CO(g)", "times": "3", "values": "as above"}, {"step": "2 H* → H2*, with no saddle by assumption", "values": "as above"}, {"step": "H2* → H2(g)", "values": "as above"}, {"step": "Ru* → Ru(s)", "values": "as above"}]}, "by_thermodynamics": {"about": "Each reactant's most favourable overall reaction by itself or with the film, whatever its rate, among the calculated solids and this network's gases, by rev-vdW-DF2's free energy at 300 °C.", "Ru(chd)(CO)3": {"reaction": "Ru(chd)(CO)3(g) → Ru(s) + 11/2 C(s) + 3/2 CO2(g) + 2 CH4(g)", "electronic energy, and free energy at 200, 300 and 400 °C with each gas at 1 bar, in eV": {"rev-vdW-DF2": [-3.62, -4.99, -5.26, -5.51], "r²SCAN+rVV10": [-3.72, -5.1, -5.36, -5.61], "optB88-vdW": [-3.59, -4.96, -5.23, -5.48], "RPBE": [-2.92, -4.29, -4.55, -4.81]}, "agreement": "The functionals agree on the sign at 300 °C, where they differ by up to 0.81 eV, or 16% of its mean size."}, "NH3": {"reaction": "NH3(g) → 3/2 H2(g) + 1/2 N2(g)", "electronic energy, and free energy at 200, 300 and 400 °C with each gas at 1 bar, in eV": {"rev-vdW-DF2": [0.84, -0.01, -0.12, -0.24], "r²SCAN+rVV10": [0.99, 0.14, 0.03, -0.09], "optB88-vdW": [0.77, -0.08, -0.19, -0.31], "RPBE": [0.8, -0.05, -0.16]}}}, "decomposition_in_the_gas": {"method": "Single points in Gaussian bases in our DFT code, on PBE0-D3(BJ) structures, for the single steps that a search with the learned potential OrbMol-v2 found likeliest. Saddles have transition-state theory's rates, and bonds that break without one a ceiling, from rejoining at every collision. The rates are for 10 Pa of the vapour in 100 Pa of N2, and are forward ones alone, so less is lost where the products rejoin. Surfaces, chains and routes of several steps aren't counted, and can be far faster. Against 5 measured rates of silanes' and aluminium alkyls' eliminations at high pressure, the rates were off by a mean factor of 18.1 in ωB97M-V, 19.8 in PBE0-D3(BJ) and 86.0 in r²SCAN-D4. As free-energy barriers, in ωB97M-V, 8 differences between them of over 0.2 eV (0.68 on average) were 29% off, and 100% had the right sign. So ωB97M-V missed our pass mark (tenfold, with differences under 50% off and 85% right in sign). No transition metal's rate was checked, nor the slowing at low pressure. These rates aren't in the simulation.", "Ru(chd)(CO)3": {"fastest_at_400_°C": "Ru(chd)(CO)3 → Ru(chd)(CO)2 + CO", "doubts": ["A cyclic diene can pass its hydrogens to the metal and on to another ligand, or lose them as H2, in several steps, which the total lacks."], "log10 of a ceiling on the calculated channels' forward rate per second at 200, 300 and 400 °C": {"ωB97M-V": [0.9, 4.0, 5.7], "PBE0-D3(BJ)": [-1.1, 2.3, 4.6], "r²SCAN-D4": [-1.6, 1.9, 4.3], "ωB97M(2)": [-0.6, 2.7, 4.9], "CCSD(T)": [0.6, 3.7, 5.6]}}, "NH3": {"fastest_at_400_°C": "NH3 → NH2 + H", "log10 of a ceiling on the calculated channels' forward rate per second at 200, 300 and 400 °C": {"ωB97M-V": [-38.2, -29.6, -23.6], "PBE0-D3(BJ)": [-36.8, -28.6, -22.7], "r²SCAN-D4": [-36.3, -28.1, -22.3], "ωB97M(2)": [-38.4, -29.8, -23.8], "CCSD(T)": [-37.9, -29.4, -23.5]}}}}, "simulated_growth": {"about": "Simulated every 25 °C. Growth is the metal's atoms a nm² in the last cycle, and counts from 0.15. It's unlimited, as in chemical vapour deposition, if it's over 30 or if a dose of the precursor by itself still deposits over a quarter as much after 200 to 1,900 s of it, on the shared steps, which lack any traps or routes that this cycle's add. That deposit may then still be changing, by tenfold or more. What one reactant deposits otherwise is named at about that share, and etching is a net loss of the metal. Such rates assume an endless supply of gas. Self-limited growth needn't be saturated, since the cycle may clear the residues that stop a reactant by itself. A window is where growth is self-limited, the metal's share of the deposit is within 9 at.% of the film's, the precursor doesn't go on depositing with its residues, and no foreign solid is named. One is named only if it's favoured at the end of every dose (in unlimited growth, of the precursor's), among the elements and the incomplete set of compounds, nearly all binary, that were calculated. The face also has to hold over one atom a nm² of each of its foreign elements, even if only in whole ligands, so a solid may be favoured within a window too. Of several, the one that gains most for each of its atoms is named, though another may be more stable. Where the cycles swing, and no solid passes that test in all of them, one that passes it in over half of them is named. All four functionals put every checked deposition from a halide, a carbonyl or RuO4 too far uphill, by about half of its enthalpy's mean size, so a lack of growth, or etching, may be false even where they agree.", "doubt": "As the precursor lands, a ligand already lets go of much of its hold on the metal, so its binding includes that, and its first barriers aren't those of the whole molecule. Whether a search finds such a form is partly chance, and can make similar precursors' binding differ by over 2 eV. The precursor's carbon has no sink in the model's main runs, so any that stays shuts the face, and limits the growth by assumption. A lack of deposition by the precursor alone, or a window's upper end, is therefore no sign that it's stable. In the other limit, if its carbon can also become graphite with no barrier, which may be too easy, the precursor alone first goes on depositing at 75 °C in rev-vdW-DF2. Only bare C atoms and chains become graphite, so any other fragments can jam the face, and delay that by over 100 K.", "rev-vdW-DF2": {"outcomes": {"50 °C": "no growth of Ru", "75 to 650 °C": "unlimited growth, with solid C favoured"}, "°C": [100, 150, 200, 250, 300, 350, 400], "Ru in a cycle": [2.2, 86, 1700, 18000, 100000, 130000, 62000], "Ru from the precursor alone, with no sink for its carbon": [2.2, 86, 1700, 18000, 77000, 1.0, 0], "Ru from the precursor alone, if its residues can form solids, and its carbon graphite, with no barrier": [2.2, 86, 1700, 18000, 110000, 130000, 120000], "C left in broken ligands by its first dose": [0, 0, 0, 0.013, 0.65, 8.9, 18], "at_50_°C_where_the_cycles_give_no_growth": {"left_on_each_nm2": {"CO*": 10, "NH*": 8.9, "H*": 6.2, "N*": 0.087}, "most_limiting_step": "CO* → CO(g), in the dose and purge of NH3. Its barrier on the bare face is 2.19 eV. Made ten times faster both ways, it raises the growth a few cycles later from 0.07 to 0.22, the most of 6 tried that pile up no residue. Over the last 20 of 200 more cycles the mean growth is 0.22 with that haste, and 0.07 without."}}, "r²SCAN+rVV10": {"outcomes": {"50 to 75 °C": "no growth of Ru", "100 to 650 °C": "unlimited growth, with solid C favoured"}, "°C": [100, 150, 200, 250, 300, 350, 400], "Ru in a cycle": [0.35, 12, 300, 4000, 33000, 120000, 120000], "Ru from the precursor alone, with no sink for its carbon": [0.27, 12, 300, 4000, 30000, 73000, 0], "Ru from the precursor alone, if its residues can form solids, and its carbon graphite, with no barrier": [0.27, 12, 300, 4000, 32000, 120000, 120000], "C left in broken ligands by its first dose": [0, 0, 0, 0.0058, 0.08, 1.6, 11], "at_75_°C_where_the_cycles_give_no_growth": {"left_on_each_nm2": {"CO*": 11, "NH*": 9.6, "H*": 9.3, "N*": 0.13}, "most_limiting_step": "CO* → CO(g), in the dose and purge of Ru(chd)(CO)3. Its barrier on the bare face is 2.37 eV. Made ten times faster both ways, it raises the growth a few cycles later from 0.029 to 0.17, the most of 6 tried that pile up no residue. Over the last 20 of 200 more cycles the mean growth is 0.16 with that haste, and 0.029 without."}}, "optB88-vdW": {"outcomes": {"50 °C": "no growth of Ru", "75 to 550 °C": "unlimited growth, with solid C favoured", "575 °C": "the equations couldn't be integrated", "600 to 650 °C": "unlimited growth, with solid C favoured"}, "°C": [100, 150, 200, 250, 300, 350, 400], "Ru in a cycle": [4.1, 160, 2900, 28000, 110000, 130000, 86000], "Ru from the precursor alone, with no sink for its carbon": [4.0, 160, 2900, 28000, 99000, 5.4, 0], "Ru from the precursor alone, if its residues can form solids, and its carbon graphite, with no barrier": [4.0, 160, 2900, 28000, 110000, 130000, 120000], "C left in broken ligands by its first dose": [0, 0, 0, 0, 0.21, 8.8, 18], "at_50_°C_where_the_cycles_give_no_growth": {"left_on_each_nm2": {"CO*": 10, "NH*": 8.5, "H*": 4.3, "N*": 0.095}, "most_limiting_step": "CO* → CO(g), in the dose and purge of Ru(chd)(CO)3. Its barrier on the bare face is 2.07 eV. Made ten times faster both ways, it raises the growth a few cycles later from 0.1 to 0.32, the most of 7 tried that pile up no residue. Over the last 20 of 200 more cycles the mean growth is 0.32 with that haste, and 0.1 without."}}, "RPBE": {"outcomes": {"50 to 175 °C": "unlimited growth", "200 to 450 °C": "unlimited growth, with solid C favoured", "475 to 650 °C": "unlimited growth"}, "°C": [100, 150, 200, 250, 300, 350, 400], "Ru in a cycle": [17, 300, 110, 200, 240, 300], "Ru from the precursor alone, with no sink for its carbon": [17, 300, 0.77, 0.23, 0.014, 0.14], "Ru from the precursor alone, if its residues can form solids, and its carbon graphite, with no barrier": [17, 300, 2400, 7400, 8000, 2100, 490], "still_changing_in_the_last_cycle": "225 °C", "C left in broken ligands by its first dose": [0, 0, 0.026, 0.67, 7.4, 5.7, 4.4]}, "rev-vdW-DF2, if every adsorbate crowds every other": {"50 °C": "no growth of Ru, with solid C favoured", "75 to 125 °C": "unlimited growth, with solid C favoured", "150 to 225 °C": "unlimited growth", "250 to 450 °C": "unlimited growth, with solid C favoured", "475 °C": "no growth of Ru, with solid C favoured", "500 to 650 °C": "unlimited growth, with solid C favoured"}}, "one_simulated_cycle": {"about": "Cycle 100 of rev-vdW-DF2's simulation at 75 °C, on each nm². Only the largest amounts are given.", "doses": [{"dose": "Ru(chd)(CO)3", "gases_given_off_less_taken_up": {"CO(g)": 0.98, "Ru(chd)(CO)3(g)": -0.39, "C6H6(g)": 0.39, "H2(g)": 0.17}, "left_after_its_purge": {"CO*": 10, "NH*": 7.2, "H*": 5.3, "N*": 2.0}}, {"dose": "NH3", "gases_given_off_less_taken_up": {"H2(g)": 0.23, "CO(g)": 0.2}, "left_after_its_purge": {"CO*": 9.9, "NH*": 7.2, "H*": 4.9, "N*": 2.0}}]}, "simulated_window_up_to_400_°C": {"rev-vdW-DF2": "none", "r²SCAN+rVV10": "none", "optB88-vdW": "none", "RPBE": "none", "agreement": "No functional has one.", "rev-vdW-DF2, if every adsorbate crowds every other": "none"}}